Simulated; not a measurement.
{"property": "core-level binding energies and their shifts (XPS)", "surface": "bare GaAs(110)", "species": "Hf(NMe2)4 (tetrakis(dimethylamido)hafnium), adsorbed whole. Its Hf is bonded to 1 As of the surface; 2 of its N are each bonded to 1 Ga of the surface.", "structure_from": "r²SCAN+rVV10 in our DFT code relaxed it, after a search with a learned potential. It's the lowest structure found in which the adsorbate stays whole, and its reactions, which may lead lower, weren't searched for. In that functional it lies at -2.05 eV from the clean slab and the free adsorbate.", "series": ["Core levels after adsorption of compounds of Hf on bare GaAs(110), changing the ligands", "Core levels after adsorption of the compounds M(NMe2)4 on bare GaAs(110), changing the central atom M", "Core levels after adsorption of Hf(NMe2)4 on the bare (110) faces of zinc-blende semiconductors, changing the compound"], "slab": "The slab was cut from the bulk crystal, with 5 atomic layers and a bare, relaxed back. The lowest 2 are held. Here its cell has 30 Ga, 30 As, Hf, 8 C, 4 N and 24 H in all, on 1.35 nm², which makes 0.74 of the added species per nm².", "definition": "A binding energy is the energy that takes one electron out of that atom's core shell, with the other electrons relaxed and the nuclei held, as in the main line of an X-ray photoelectron spectrum (XPS). It counts from the clean face's vacuum level, with the substrate's own lines held where they are on the clean face, as spectra are aligned in practice. A measured spectrum counts from the sample's Fermi level, and so lies several eV lower, so it's the distances between the lines here, the substrate's included, that compare with one. A shift is this line less the other, so that a positive one is a higher binding energy. Its initial-state part is the change in the depth of the shell's Kohn–Sham level without a hole, and its final-state part is the rest, which is negative where the hole is better screened. Satellites, multiplets and vibrations are left out.", "method": "Plane-wave PAW DFT in VASP 6.6.1, in r²SCAN, HSE06 and PBEsol, all on that one structure, with a cutoff of 450 eV, real-space projectors, Gaussian smearing of 0.05 eV, a shifted 2×2 mesh, and the Coulomb kernel cut off across the vacuum. The PAW files are Ga_d, As_GW, Hf_sv_GW, C, N_GW and H. Each energy is the difference of two self-consistent total energies, with and without the hole (ΔSCF). The hole is spherical and has no spin, and the rest of the core is frozen. The runs have no spin. The electron leaves the slab. Our own classical correction turns the thin slab, with a hole in every cell, into a thick solid with one hole. It treats the hole as a charge in a layered dielectric (after Komsa and Pasquarello, Phys. Rev. Lett. 110, 095505, 2013), whose permittivity is the slab's own answer to a field in r²SCAN. With a hole the bands' fillings are held, with few or no empty bands, so VASP's warnings of too few bands and of their order are expected. The energy is minimised until a step gains under 3 meV, or for at most 16 steps (twice, if those still gain over 30), in PBEsol from the ground state's orbitals, and then in each other functional from the last one's. That aims at the state which grows out of the ground state, though where the hole pulls an empty level down, electrons can drift into it. HSE06 took one point of that mesh, plus r²SCAN's change from there to the whole mesh. Charges are Bader's, from critic2, and count the hole's own. They're only a rough guide to a shift, since a hole makes its atom's basin swell, and the border between two atoms of one element moves easily. So a species' gain of Bader electrons overstates what the hole draws from the slab, most of all where its atom is bonded to the surface. A bond here is a distance within about 0.4 Å of the sum of two covalent radii.", "scale": "The calculation gives only differences, so each functional is made to match one measured line of each element, which no shift depends on: Hf 4f7/2 at 14.2 eV from the Fermi level in hafnium (as given by the X-Ray Data Booklet), with HSE06 made to match r²SCAN on HfCl4 gas instead; N 1s at 405.52 eV in NH3 gas (as given by Jana and Herbert, 2023); C 1s at 290.84 eV in CH4 gas (as given by Wang and Chong, 2025); Ga 2p3/2 at 1116.4 eV from the Fermi level in gallium (as given by the X-Ray Data Booklet), with HSE06 made to match r²SCAN on GaMe3 gas instead; As 3d5/2 at 41.7 eV from the Fermi level in arsenic (as given by the X-Ray Data Booklet), with HSE06 made to match r²SCAN on AsH3 gas instead. ", "known_errors": "Our lab check was on bare and ended faces of Si, Ge, diamond and SiC, small organic molecules on Si and Ge, and bare III–V faces. r²SCAN missed 31 measured shifts between two lines of one element in one sample by 0.12 eV on average, or 25% of their mean size (HSE06 by 0.12 eV and PBEsol by 0.14 eV), and by 0.6 at most, and had the right sign in 24 of the 25 of 0.2 eV or more. It missed 6 distances between lines of unlike elements by 0.17 eV on average, or 0.06% (HSE06 by 0.16 eV and PBEsol by 0.24 eV), and by 0.3 at most. In a change of those from one species or surface to another it missed by 0.23 eV, or 25% of the changes' mean size. That met our own marks. It had no case like this one, with such a species on this sort of substrate, so these values' errors may be larger. A transition metal's own line in a compound is less sure: r²SCAN missed 6 measured shifts of Ti, Cr, Fe and Co between gases by 0.45 eV on average, or 18% (HSE06 by 0.30 eV). The scale of Hf, Ga and As is set in a metallic crystal, and carries over to other materials less well. On such scales r²SCAN's binding energies of gases were off from measurements by -0.1 to +0.1 eV for Sn, -1.2 to -0.3 eV for Ti, -1.1 to -0.3 eV for Cr, +0.3 to +0.4 eV for Fe and +0.2 to +0.9 eV for Co (at most 0.3%), and no other element was tested. A distance between such a line and another element's has that error too, and shifts between like compounds should be surer. On the molecules by which we chose the PAW files, r²SCAN's shifts differed on average from those of all-electron PySCF, whose whole core relaxes, by 0.04 eV for Hf (2%; 3 molecules; 0.25 eV in the final-state part alone), 0.04 eV for N (1%; 8 molecules; 0.02 eV in the final-state part alone), 0.05 eV for C (1%; 10 molecules; 0.03 eV in the final-state part alone), 0.04 eV for Ga (2%; 4 molecules; 0.29 eV in the final-state part alone) and 0.07 eV for As (3%; 3 molecules; 0.03 eV in the final-state part alone). In tests on a few insulators and semiconductors, a line moved by 0.03 eV on average and 0.16 at most with the holes twice as far apart, at the same coverage (21 holes, in PBEsol); by 0.03 eV on average and 0.10 at most with a thicker slab (9 holes, in PBEsol); by 0.01 eV on average and 0.08 at most with a finer k-mesh (15 holes, in PBEsol); by 0.03 eV on average and 0.13 at most with a cutoff of 600 eV and exact projectors (9 holes, in r²SCAN). Between our thin slabs of one compound, the distance of the substrate's own lines from each other varies by up to about 0.4 eV (0.7 in SrTiO₃). No shift of a surface species from a free molecule was checked against measurements, and such a one also has the error of the face's vacuum level. The lines are for this coverage, and include the field of the species in the other cells. In three PBEsol tests outside metals, a quarter of the coverage moved a line by 0.14 to 0.37 eV, or 14 to 27% of the species' change to the vacuum level. A line also depends on its structure: bonds 0.02 Å shorter moved one molecule's Hf 4f by 0.22 eV.", "substrate": {"about": "Its own lines are of a hole on one atom near the clean slab's middle, which is only 4 Å under its outermost atoms, moved by their initial-state shifts to the mean of that element's atoms there.", "binding_energy_eV": {"Ga 2p3/2": {"r²SCAN": 1121.82, "HSE06": 1121.84, "PBEsol": 1121.66}, "As 3d5/2": {"r²SCAN": 45.7, "HSE06": 45.74, "PBEsol": 45.76}}, "electronic_permittivity_in_the_slab's_middle_in_r²SCAN": 11.8, "change_of_the_vacuum_level_from_the_clean_face's_in_r²SCAN_eV": -1.23}, "lines": [{"line": "Hf 4f7/2", "atom": "Hf1", "which_is": "Hf in Hf(NMe2)4, bonded to 4 N, and to As of the surface", "atoms_like_it_with_itself": 1, "bond_lengths_ang": {"N": [2.01, 2.05, 2.17, 2.22], "surface As": [2.86]}, "height_over_the_clean_face's_outermost_heavy_atom_ang": 2.4, "binding_energy_eV": {"r²SCAN": 20.97, "HSE06": 20.95, "PBEsol": 20.59}, "shifts": [{"from": "free Hf(NMe2)4's Hf bonded to 4 N", "eV": {"r²SCAN": 0.77, "HSE06": 0.76, "PBEsol": 0.67}, "initial-state_part_in_r²SCAN_eV": 2.32, "final-state_part_in_r²SCAN_eV": -1.55}], "in_r²SCAN": {"bader_charge_without_and_with_the_hole_e": [2.3, 2.22], "species'_gain_of_bader_electrons_with_the_hole": 0.38, "correction_for_the_hole's_images_already_included_eV": 2.7}}, {"line": "N 1s", "atom": "N2", "which_is": "N in Hf(NMe2)4, bonded to 2 C and Hf, and to Ga of the surface", "atoms_like_it_with_itself": 2, "bond_lengths_ang": {"C": [1.47, 1.48], "Hf": [2.22], "surface Ga": [2.1]}, "height_over_the_clean_face's_outermost_heavy_atom_ang": 1.7, "binding_energy_eV": {"r²SCAN": 403.73, "HSE06": 403.78, "PBEsol": 403.84}, "shifts": [{"from": "free Hf(NMe2)4's N bonded to 2 C and Hf", "eV": {"r²SCAN": 0.77, "HSE06": 0.78, "PBEsol": 0.71}, "initial-state_part_in_r²SCAN_eV": 2.47, "final-state_part_in_r²SCAN_eV": -1.7}], "in_r²SCAN": {"bader_charge_without_and_with_the_hole_e": [-1.29, -1.22], "species'_gain_of_bader_electrons_with_the_hole": 0.27, "correction_for_the_hole's_images_already_included_eV": 2.58}}, {"line": "C 1s", "atom": "C3", "which_is": "C in Hf(NMe2)4, bonded to 3 H and N", "atoms_like_it_with_itself": 8, "bond_lengths_ang": {"H": [1.1, 1.1, 1.1], "N": [1.45]}, "height_over_the_clean_face's_outermost_heavy_atom_ang": 2.9, "binding_energy_eV": {"r²SCAN": 290.77, "HSE06": 290.76, "PBEsol": 290.68}, "shifts": [{"from": "free Hf(NMe2)4's C bonded to 3 H and N (the mean of 8 such atoms, at 290.92 eV in r²SCAN, which lie from 290.85 to 290.98)", "eV": {"r²SCAN": -0.15, "HSE06": -0.18, "PBEsol": -0.21}, "initial-state_part_in_r²SCAN_eV": 1.29, "final-state_part_in_r²SCAN_eV": -1.44}], "in_r²SCAN": {"bader_charge_without_and_with_the_hole_e": [0.33, -0.77], "species'_gain_of_bader_electrons_with_the_hole": 0.16, "range_of_the_like_atoms'_initial-state_shifts_from_this_one_eV": [-0.11, 0.34], "correction_for_the_hole's_images_already_included_eV": 2.76}}, {"line": "N 1s", "atom": "N4", "which_is": "N in Hf(NMe2)4, bonded to 2 C and Hf", "atoms_like_it_with_itself": 2, "bond_lengths_ang": {"C": [1.45, 1.46], "Hf": [2.05]}, "height_over_the_clean_face's_outermost_heavy_atom_ang": 4.1, "binding_energy_eV": {"r²SCAN": 403.15, "HSE06": 403.14, "PBEsol": 403.3}, "shifts": [{"from": "free Hf(NMe2)4's N bonded to 2 C and Hf", "eV": {"r²SCAN": 0.19, "HSE06": 0.14, "PBEsol": 0.17}, "initial-state_part_in_r²SCAN_eV": 1.53, "final-state_part_in_r²SCAN_eV": -1.34}], "in_r²SCAN": {"bader_charge_without_and_with_the_hole_e": [-1.26, -1.19], "species'_gain_of_bader_electrons_with_the_hole": 0.25, "correction_for_the_hole's_images_already_included_eV": 2.91}}, {"line": "Ga 2p3/2", "atom": "Ga5", "which_is": "surface Ga bonded to 3 As, and to N of the species", "atoms_like_it_with_itself": 2, "bond_lengths_ang": {"As": [2.42, 2.48, 2.49], "species N": [2.07]}, "height_over_the_clean_face's_outermost_heavy_atom_ang": -0.3, "binding_energy_eV": {"r²SCAN": 1121.83, "HSE06": 1121.86, "PBEsol": 1121.65}, "shifts": [{"from": "the substrate's own line", "eV": {"r²SCAN": 0.01, "HSE06": 0.03, "PBEsol": -0.01}, "initial-state_part_in_r²SCAN_eV": -0.24, "final-state_part_in_r²SCAN_eV": 0.25}], "in_r²SCAN": {"bader_charge_without_and_with_the_hole_e": [0.84, 0.81], "correction_for_the_hole's_images_already_included_eV": 2.36}}, {"line": "As 3d5/2", "atom": "As6", "which_is": "surface As bonded to 3 Ga, and to Hf of the species", "atoms_like_it_with_itself": 1, "bond_lengths_ang": {"Ga": [2.41, 2.45, 2.48], "species Hf": [2.86]}, "height_over_the_clean_face's_outermost_heavy_atom_ang": -0.1, "binding_energy_eV": {"r²SCAN": 45.34, "HSE06": 45.39, "PBEsol": 45.43}, "shifts": [{"from": "the substrate's own line", "eV": {"r²SCAN": -0.36, "HSE06": -0.35, "PBEsol": -0.33}, "initial-state_part_in_r²SCAN_eV": -0.53, "final-state_part_in_r²SCAN_eV": 0.17}], "in_r²SCAN": {"bader_charge_without_and_with_the_hole_e": [-0.93, -0.89], "correction_for_the_hole's_images_already_included_eV": 2.37}}], "agreement_of_the_functionals": {"shifts_whose_sign_they_agree_on": 5, "shifts_whose_sign_they_disagree_on": 0, "other_shifts_within_0.1_eV_of_zero_in_one_or_more": 1, "their_mean_span": "0.06 eV, or 16% of the shifts' mean size"}, "clean_face's_top_atoms'_binding_energies_in_r²SCAN_eV": ["As bonded to 3 Ga, 0.0 Å deep: 45.49", "Ga bonded to 3 As, 0.7 Å deep: 1122.11"], "structure": {"about": "In Å, with z along the outward normal. The atoms with lines are numbered, and the rest of the species and the slab's nearest atoms follow.", "cell_ang": [[11.98, 0.0, 0.0], [0.0, 11.295, 0.0], [0.0, 0.0, 25.0]], "atoms": ["Hf1 0.00 0.00 0.00", "N2 2.02 -0.65 -0.63", "C3 -1.34 2.57 0.54", "N4 -0.03 -1.12 1.72", "Ga5 -1.94 0.01 -2.69", "As6 0.12 1.38 -2.51", "C 0.62 2.42 1.92", "N -0.22 1.74 0.97", "H 1.11 3.30 1.47", "H 0.04 2.78 2.78", "H 1.40 1.75 2.30", "H -1.96 2.86 1.40", "H -1.98 2.05 -0.18", "H -0.99 3.49 0.04", "C 2.60 -2.00 -0.57", "C 2.80 0.22 0.28", "H 3.61 -1.99 -0.99", "H 2.68 -2.35 0.46", "H 2.01 -2.71 -1.14", "H 2.66 -0.12 1.32", "H 2.49 1.26 0.18", "H 3.86 0.18 0.05", "C -0.45 -0.65 3.03", "C 0.34 -2.53 1.83", "H -0.77 0.38 2.98", "H 0.36 -0.74 3.76", "H -1.28 -1.26 3.41", "H 0.62 -2.96 0.87", "H 1.19 -2.66 2.52", "H -0.49 -3.12 2.23", "C -3.07 -0.81 -0.02", "N -1.84 -0.83 -0.81", "C -1.36 -2.20 -0.96", "H -2.88 -1.27 0.96", "H -3.42 0.22 0.13", "H -3.87 -1.37 -0.52", "H -1.91 -2.75 -1.73", "H -1.44 -2.76 -0.02", "H -0.31 -2.22 -1.28", "Ga 2.17 0.03 -2.61", "Ga 0.15 2.47 -4.66", "As -3.90 1.42 -2.45", "As -1.83 -1.72 -4.47", "As -3.84 -4.51 -2.39", "As 0.22 -4.62 -2.42", "As -7.79 1.40 -2.44", "As 4.20 -4.54 -2.39", "Ga -1.83 -5.68 -3.08", "Ga 0.18 -3.18 -4.46", "Ga -3.80 -3.18 -4.50", "As 2.15 -1.71 -4.42", "Ga -5.85 0.14 -3.04"]}, "run_times": ["the ground state of a slab in VASP, in PBEsol and then r²SCAN, with its answer to a field (97 atoms): 1,172 s on 16 vCPUs (AMD EPYC).", "the ground state of a slab in VASP, in PBEsol and then r²SCAN and then HSE06 (97 atoms): 2,066 s on 16 vCPUs (Intel Xeon).", "a core hole of a slab in VASP, in PBEsol and then r²SCAN, 6 runs (97 atoms): 512 to 913 s each on 16 vCPUs (AMD EPYC, Intel Xeon).", "a core hole of a slab in VASP, in PBEsol and then r²SCAN and then HSE06, 6 runs (97 atoms): 1,385 to 1,740 s each on 16 vCPUs (AMD EPYC, Intel Xeon)."]}